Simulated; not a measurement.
{"material": "amorphous Ca₈₀Al₂₀", "nominal_atomic_percent": {"Al": 20.0, "Ca": 80.0}, "how_its_cells_were_made": "The learned potential PET-MAD-S 1.6 cooled 6 melts of about 100 atoms (starting temperature 1400 to 1600 K) at 15 to 18 K/ps, with its pressure corrected to DFT's, to 45% of their starting temperature, and then to 300 K in a few ps. VASP, in r²SCAN at one k-point, without spin, then relaxed each glass's atoms and volume at 0 K. So fast a quench leaves more disorder than a real glass has, and the composition may really crystallise or unmix.", "cell": "Number 3 of 6. One cell's values scatter about the glass's.", "atoms_in_the_cell": {"Al": 20, "Ca": 80}, "structure": {"method": "A learned potential's quench, relaxed in r²SCAN by VASP.", "cubic_cell_side_angstrom": 15.497, "positions_angstrom": {"Al": [[13.73, 14.13, 2.58], [10.39, 2.2, 8.33], [6.74, 7.37, 12.84], [7.95, 0.15, 5.04], [7.23, 5.12, 3.19], [15.27, 2.28, 0.29], [5.09, 4.61, 1.61], [14.07, 3.63, 11.16], [13.22, 7.17, 14.4], [10.65, 10.02, 5.61], [11.5, 14.75, 12.99], [12.13, 5.98, 3.72], [6.58, 13.49, 6.17], [10.25, 5.05, 11.2], [11.44, 8.72, 3.38], [0.24, 15.14, 0.92], [7.76, 4.13, 0.81], [8.11, 6.53, 10.54], [12.11, 3.97, 9.41], [10.34, 0.87, 6.05]], "Ca": [[8.02, 3.27, 5.92], [1.94, 12.93, 14.17], [12.96, 6.59, 10.94], [6.55, 9.25, 10.49], [14.23, 8.22, 2.24], [9.69, 13.06, 5.95], [6.58, 7.14, 0.47], [7.11, 13.39, 2.98], [2.48, 6.69, 1.65], [7.88, 3.33, 10.01], [4.37, 4.37, 4.69], [13.66, 12.96, 14.82], [4.23, 14.09, 8.22], [6.8, 1.78, 2.64], [13.08, 14.69, 5.82], [5.58, 2.17, 15.01], [1.74, 9.01, 4.78], [5.98, 13.98, 14.83], [4.88, 12.62, 11.63], [5.05, 1.18, 11.5], [11.72, 9.74, 15.48], [0.53, 11.81, 2.0], [14.37, 1.05, 12.91], [0.49, 8.96, 14.59], [2.72, 6.33, 7.48], [9.81, 13.25, 15.34], [11.92, 4.31, 13.8], [0.58, 12.82, 7.7], [0.06, 4.84, 13.79], [12.37, 11.29, 8.25], [6.54, 6.66, 7.55], [12.57, 0.75, 0.32], [10.0, 7.82, 12.81], [13.99, 10.97, 5.02], [1.69, 15.06, 10.63], [1.76, 3.35, 10.73], [13.93, 1.34, 8.97], [4.04, 9.01, 13.25], [9.99, 5.55, 8.13], [4.58, 2.87, 8.17], [3.43, 14.62, 1.72], [4.33, 10.61, 1.28], [5.35, 7.78, 3.96], [3.95, 5.21, 14.07], [14.89, 5.05, 8.38], [7.28, 10.32, 6.07], [13.84, 13.41, 11.07], [10.39, 11.8, 11.85], [1.35, 7.2, 11.16], [4.95, 5.77, 10.71], [2.2, 1.12, 14.16], [0.96, 14.51, 4.33], [8.53, 9.92, 2.42], [10.99, 1.94, 11.46], [14.28, 1.74, 3.32], [10.27, 6.58, 1.09], [10.27, 3.47, 2.79], [9.23, 7.02, 4.78], [13.78, 4.83, 1.33], [10.91, 14.66, 9.23], [7.66, 12.37, 9.05], [11.58, 11.85, 2.89], [9.16, 1.49, 14.99], [1.49, 11.08, 11.02], [12.28, 3.55, 6.03], [3.96, 12.11, 4.86], [8.29, 14.89, 11.99], [1.29, 2.08, 6.52], [3.81, 10.04, 8.19], [7.64, 0.36, 8.13], [10.5, 15.35, 3.12], [0.08, 5.42, 4.62], [15.4, 9.02, 8.3], [7.47, 10.4, 14.09], [12.71, 7.63, 6.27], [2.31, 2.72, 2.13], [4.7, 0.41, 5.17], [9.75, 8.97, 8.79], [7.96, 4.58, 13.27], [13.56, 9.81, 12.07]]}}, "density": {"method": "The volume that VASP's r²SCAN gave after the learned potential's quench.", "known_error": "Against 31 measured amorphous metals it was 3% high on average, and its root-mean-square error in a change was 9%.", "g_per_cm3": 1.67}, "resistivity": {"method": "Calculated by the Kubo–Greenwood formula, in r²SCAN without spin, by our plane-wave PAW DFT code, at 500 eV on a shifted 3×3×3 mesh. The formula's delta function is broadened to a half-width of 0.1 eV at 1/e of its height. The conductivity is averaged over the axes. The structure is VASP's relaxed one, with no thermal motion, so the temperature enters only by the Fermi function. Spin–orbit coupling, localisation beyond the cell, and a real sample's impurities, voids and surfaces are left out.", "known_error": "It narrowly missed our bar on 93 measured amorphous metals with under 40% of Mn, Fe and Co. It was about 10% low on average, and the root-mean-square error of the logarithm was 26% (32% among films), against 53% for one constant. By a split made afterwards, the 71 that are based on transition metals give 21% against 28%, with 83% of clearly different pairs in the right order, where our bar is 85%. All ten that measure over 300 µΩ cm came out at 0.4 to 0.7 of that. Only one of the 93 held nitrogen, and none was a boride or phosphide of an early transition metal.", "cautions": ["Some of these results are doubtful; see the notes after them."], "at_300_k_microohm_cm": 120.0, "at_other_broadenings_microohm_cm": {"0.05 eV": 121.0, "0.2 eV": 129.0, "0.4 eV": 161.0}, "notes_on_the_results": {"cautions": ["In this cell, the program found no broadening at which the conductivity is level at 300 K.", "Among the checked alloys that were calculated at 100 to 200 µΩ cm, one constant did as well as this method (22%), so a small difference from another such alloy may not be real."]}}, "density_of_states": {"method": "Our sums over the same levels, in r²SCAN without spin, by our plane-wave PAW DFT code, each broadened by exp(−x²/s²) with s = 0.15 eV, and counting both spins.", "known_error": "It wasn't checked against measurements. A measured Sommerfeld coefficient is larger than the bare one, by the electrons' coupling to vibrations and spins.", "at_the_fermi_level_per_ev_and_atom": 0.94}, "run_times": ["r²SCAN ground state and Kubo–Greenwood sums in our DFT code (100 atoms): 463 s on 16 vCPUs (AMD EPYC)."]}